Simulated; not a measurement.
{"formula": "Zr3Au2Ga4", "space_group": "C2/m", "property": "optical response and colour of a metal", "method": {"name": "r²SCAN", "program": "dft", "known_error": "In our tests on 21 metals, its reflectance near 633 nm missed the measured one by 4 percentage points in the median, but by 19 to 28 in copper, TiN and AuAl₂, and in an earlier test by 38 in VN."}, "notes": ["The spectrum is that of independent particles, without local fields or spin–orbit coupling. The free electrons' damping isn't calculated, but taken as 0.1 eV. The transitions between bands are smeared by 0.1 eV, and their lifetimes, which would smooth peaks and dips, are left out.", "A reflectance is a flat surface's at normal incidence, and the colour is that of its mirror reflection in daylight. They and ε are means over polarisations. The film is free-standing and has that mean ε, and the sunlight is AM1.5G. The sphere is far smaller than the wavelength, and a value for a range is a mean over photon energy.", "r²SCAN puts the filled d bands of Au too high, so any transitions from them begin too low, in a true metal by some tenths of an eV.", "The lowest plasmon is taken as the first energy at which ε₁ rises through zero with an ε₂ under 2, or under 5 if that zero is sharp. The strongest peak of energy loss can lie far higher. Over 8 eV ε₁ often grazes zero, so the plasmon can be many eV wide, and another zero could have counted. Its energy hasn't been tested against measurement."], "values": {"unscreened_plasma_energy_of_free_electrons_eV": 3.35, "least_unscreened_plasma_energy_over_polarisations_eV": 2.92, "polarisation_of_plasmon_and_onset": "in the direction in which the crystal conducts best", "lowest_plasmon_eV": 14.8, "interband_onset_eV": null, "reflectance_percent": {"450 nm": 49, "550 nm": 49, "633 nm": 52, "650 nm": 52}, "permittivity_at_633_nm": {"ε1": 3.9, "ε2": 20}, "interband_ε2": {"0.5 eV": 43, "0.75 eV": 33, "1 eV": 25, "1.25 eV": 23, "1.5 eV": 25, "2 eV": 20, "3 eV": 17, "5 eV": 11}, "colour_CIELAB": {"L*": 76, "a*": 2, "b*": 0, "C*": 2}, "sunlight_absorbed_by_an_opaque_piece_percent": 47, "daylight_through_a_10_nm_film_percent": 25, "width_of_hyperbolic_range_eV": 0.0, "absorption_of_a_small_sphere_in_water_um2_per_um3": {"400 to 700 nm": 12, "700 to 1350 nm": 4.8}, "mean_interband_ε2_from_800_to_2500_nm": 29}, "structure": {"cell": {"a": 10, "b": 4.369, "c": 8.238, "beta": 115.41}, "sites": [["Zr", "2a", 0, 0, 0], ["Zr", "4i", 0.3443, 0, 0.3232], ["Au", "4i", 0.3653, 0, 0.7028], ["Ga", "4i", 0.0684, 0, 0.4013], ["Ga", "4i", 0.2775, 0, 0.9468]], "relaxed_in": "r²SCAN", "starting_structure": "a calculated one from the Alexandria database"}, "ground_state": {"method": "r²SCAN", "program": "dft", "energy_above_hull_meV_per_atom": 46, "magnetic_order": "none"}, "notes_on_the_results": {"notes": ["The free electrons' plasma energy is 3.35 eV (4.0 at 48° from a, 3.0 at 23° from c and 2.9 along b). The plasmon is given for light polarised in the direction in which the crystal conducts best. That polarisation's ε₁ first rises through zero at 1.18 eV, but with an ε₂ of 27 that is too damped to count as a plasmon. The lowest zero that is sharp, or has little loss, is the plasmon at 14.80 eV.", "For light polarised in the direction in which the crystal conducts best, the ε₂ of the transitions between bands is already over 1 at 0.3 eV, the lowest energy that is looked at, so no onset is given. A clear window, in which it stays under 1 just above the plasmon, is looked for only where the plasmon lies under 5 eV.", "At 633 nm, by axis, ε is −2.7 + 23i at 45° from a, 6.7 + 19i at 19° from c and 7.6 + 19i along b. Depending on the polarisation, the reflectance runs from 48 to 58%, a contrast of 10 points.", "The absorption of a small sphere of it in water has no strong, clear peak between 0.5 and 5 eV, but rises to 45 μm² per μm³ by 5 eV. The sphere's plasmon needs ε₁ near −3.5 and a small ε₂.", "From 1.77 eV to 2.40 eV, ε₁ is negative for one polarisation and positive for another, and that is the widest of several such stretches. But to count as hyperbolic it has to be larger in size than ε₂ in both, and no such range is 0.05 eV wide. Within that stretch it comes nearest at 2.12 eV, where ε is −3.2 + 19i at 44° from a and 7.2 + 18i at 19° from c."]}, "run_times": {"this_property": ["r²SCAN single point with independent-particle optics (9 atoms, 400 k-points, 200-point k-mesh for the optics, 127 bands, k·p interpolation between the k-points): 1.9 min on 4 vCPUs (AMD EPYC)."]}}